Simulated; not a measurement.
{"material": "Fd-3m PrMg₂(110) on P4/mmm TaRu(101)", "family": "joints between two conductors", "design": {"substrate": "TaRu", "film": "PrMg2", "fit": 1}, "method": "One abrupt interface between two stoichiometric slabs in vacuum, at 0 K, with the film strained to the substrate. Indices are on the axes of each space group's standard setting. Each crystal was relaxed beforehand in r²SCAN+rVV10 in VASP. The learned potential PET-MAD ranked its faces and endings, and with D3 chose the arrangement, and but for magnetic metals and some other magnets set the film's thinning and inner displacements and each slab's far face, which DFT holds as they are. r²SCAN+rVV10 in our DFT code (PAW, 480 eV, dipole correction) relaxed up to 6 Å on each side of the interface, and the same atoms of each slab alone, for up to three pairs of endings. The values are those of the pair with the highest work of separation less the cost of its two cuts, which is the potential's less what the bare slabs gain in DFT.", "check_against_measurements": {"summary": "The works were compared with published values for 30 pairs. The 6 pairs of solid elements, whose values rest on estimated surface energies, were 0.27 J/m² off (root mean square), but the 24 of a metal on a carbide, nitride or boride, mostly measured as liquid drops and then raised by 28% (the median by which the solid metals' calculated surface energies exceed their liquids' measured surface tensions), were 1.3 J/m² too high on average, and their differences hardly beat predicting none (1.15 against 1.26 J/m²). The work functions of 41 faces, nearly all of elements, were 0.31 eV off, and 0.11 eV too low on average. Works between other compounds, and the distance, are unchecked. About a fifth of the library was added after this comparison: most of its magnets, ordered alloys and semimetals, every crystal of over 24 atoms, and those with Pr, Nd or a noble gas.", "properties": {"work of separation": {"bar": "missed, with an error in a change of 1.18 J/m², against a bar of 0.45 and 1.44 for predicting no change", "least_change_taken_as_resolved": "1.45 J/m²"}, "contact potential": {"bar": "missed, with an error in a change of 0.41 eV, against a bar of 0.30 and 0.82 for predicting no change", "least_change_taken_as_resolved": "0.45 eV"}}}, "warnings": ["The 4f electrons of Pr are held in the core, as for a trivalent atom, by pslibrary's PAW files with an added f projector that was set by agreement with VASP.", "Nothing tests how far the two crystals would react in time, or whether this interface could be grown. Other faces, endings or oxygen contents can give very different values."], "substrate": {"formula": "TaRu", "space_group": "P4/mmm", "lattice_lengths_A": [3.042, 3.042, 3.378], "face": "(101)", "cells_in_the_ending": 1, "outer_planes_before_relaxing": "TaRu, TaRu at 2.3 Å", "on_the_relaxed_bare_face": "each element's outermost atom lies at a depth of 0.0 Å for Ta and 0.2 Å for Ru", "bare_work_function_eV": 4.7}, "film": {"formula": "PrMg2", "space_group": "Fd-3m", "lattice_lengths_A": [8.689, 8.689, 8.689], "face": "(110)", "cells_in_the_ending": 1, "outer_planes_before_relaxing": "Pr₂Mg₂, Mg₂ at 1.5 Å", "on_the_relaxed_bare_face": "each element's outermost atom lies at a depth of 0.0 Å for Mg and 0.1 Å for Pr", "note": "The lattice lengths are the unstrained crystal's, and the bare levels the strained film's.", "bare_work_function_eV": 3.2}, "fit": "1 cell of PrMg₂(110) on 4 of TaRu(101), with [1-10] along [010], in 55.3 Å² and 72 atoms; the film is strained by +4.6% and −1.0% in the plane and −1.0% along its normal", "values": {"work_of_separation_J_per_m2": 2.83, "shortest_distance_across_A": 2.8, "contact_potential_eV": -1.5}, "standard_errors": {"work_of_separation_J_per_m2": 0.07, "contact_potential_eV": 0.21, "shortest_distance_across_A": 0.08}, "definitions": {"work_of_separation_J_per_m2": "The energy to part the interface into two relaxed slabs, with the film still strained.", "shortest_distance_across_A": "The shortest distance between an atom of the substrate and one of the film.", "contact_potential_eV": "The film's work function less the substrate's, on the bare faces that join.", "standard_errors": "Rough allowances for tied endings, a field in a slab, charge in r²SCAN's bands or a semimetal's gap on the k-mesh. They aren't statistical, and leave out the method's own error."}, "search": ["the learned potential PET-MAD, with D3's dispersion, relaxed 32 placings of 3 pairs of endings, and has a work of separation of 3.03 J/m² for this one", "TaRu ends, before relaxing and in one cell of its face, in TaRu, TaRu at 2.3 Å", "PrMg₂ ends, before relaxing and in one cell of its face, in Pr₂Mg₂, Mg₂ at 1.5 Å", "the potential has no spin, and was given La in place of Pr"], "other_endings": ["in the same DFT with PrMg₂ ending in Mg₂, Pr₂Mg₂ at 1.5 Å, which ranks 0.00 J/m² behind: contact potential −1.08 eV and work of separation 2.82 J/m², with a bare work function of 3.62 eV for PrMg₂ and Mg–Ru nearest across (its joined cell's furthest atom, of Mg, moved 0.42 Å)", "in the same DFT with PrMg₂ ending in Mg, Pr₂Mg₂ at 1.5 Å (the cut goes through a plane of Mg₂, and leaves it partly filled, with Mg), which ranks 0.13 J/m² behind: contact potential −1.15 eV and work of separation 2.69 J/m², with a bare work function of 3.55 eV for PrMg₂ and Mg–Ru nearest across (its joined cell's furthest atom, of Mg, moved 1.29 Å; less sure, for a rearranged joined cell)", "another pair of endings ties with the first, in this ranking or in the potential's alone, so its values could have come first"], "bonding": "shortest distance across 2.80 Å (Mg–Ru, the film's atom first); contacts within 1.17 times their covalent radii and 0.7 Å of both atoms' shortest: Mg–Ru 7.2 per nm² at 2.80 Å, Pr–Ru 3.6 per nm² at 2.91–2.99 Å, Mg–Ta 7.2 per nm² at 3.10–3.14 Å, Pr–Ta 7.2 per nm² at 3.21–3.25 Å", "structure": {"cell_A": [[6.084, 0.0, 0.0], [0.0, 9.092, 0.0], [0.0, 0.0, 38.4]], "symbols": "Ta Ru Ta Ru Ta Ru Ta Ru Ta Ru Ta Ru Ta Ru Ta Ru Ta Ru Ta Ru Ta Ru Ta Ru Ta Ru Ta Ru Ta Ru Ta Ru Ta Ru Ta Ru Ta Ru Ta Ru Ta Ru Ta Ru Ta Ru Ta Ru Mg Mg Pr Pr Mg Mg Mg Mg Pr Pr Mg Mg Mg Mg Pr Pr Mg Mg Mg Mg Pr Pr Mg Mg", "substrate_atoms": 48, "positions_from_the_learned_potential_A": [[0.0, 3.04, 7.21], [1.52, 0.77, 7.42], [0.0, 0.76, 9.46], [1.52, 3.04, 9.47], [0.0, 2.99, 11.74], [1.52, 0.71, 11.74], [0.0, 0.64, 13.96], [1.52, 2.92, 13.98], [0.0, 2.9, 16.23], [1.52, 0.63, 16.2], [6.06, 0.62, 18.54], [1.53, 2.88, 18.3], [0.0, 7.58, 7.21], [1.52, 5.32, 7.42], [0.0, 5.31, 9.46], [1.52, 7.59, 9.47], [0.0, 7.53, 11.74], [1.52, 5.26, 11.74], [6.08, 5.19, 13.98], [1.52, 7.45, 14.0], [6.07, 7.44, 16.24], [1.52, 5.15, 16.24], [0.05, 5.17, 18.59], [1.53, 7.45, 18.24], [3.04, 3.04, 7.21], [4.57, 0.77, 7.42], [3.04, 0.76, 9.46], [4.56, 3.04, 9.47], [3.04, 2.99, 11.74], [4.56, 0.71, 11.74], [3.05, 0.64, 13.96], [4.56, 2.92, 13.99], [3.05, 2.9, 16.22], [4.57, 0.63, 16.25], [3.07, 0.62, 18.54], [4.57, 2.93, 18.35], [3.04, 7.58, 7.21], [4.57, 5.32, 7.42], [3.04, 5.31, 9.46], [4.56, 7.59, 9.47], [3.04, 7.53, 11.74], [4.56, 5.26, 11.74], [3.05, 5.19, 13.97], [4.56, 7.46, 13.99], [3.07, 7.44, 16.24], [4.57, 5.18, 16.27], [3.0, 5.17, 18.59], [4.57, 7.46, 18.43], [1.52, 4.71, 31.19], [4.56, 0.5, 31.19], [1.52, 1.5, 29.75], [4.56, 3.71, 29.74], [6.08, 7.14, 29.78], [3.04, 7.15, 29.78], [4.56, 0.35, 28.22], [1.52, 4.86, 28.23], [4.56, 6.01, 26.74], [1.52, 8.29, 26.73], [3.04, 2.61, 26.71], [0.0, 2.6, 26.71], [1.52, 4.84, 25.18], [4.56, 0.39, 25.11], [1.52, 1.42, 23.62], [4.57, 3.78, 23.68], [6.08, 7.16, 23.84], [3.04, 7.16, 23.83], [4.56, 0.23, 21.55], [1.52, 4.75, 22.1], [4.56, 5.71, 21.23], [1.52, 7.89, 20.87], [3.04, 2.69, 20.65], [0.02, 2.69, 20.66]], "relaxed_positions_A": [[0.0, 3.04, 7.21], [1.52, 0.77, 7.42], [0.0, 0.76, 9.46], [1.52, 3.04, 9.47], [0.0, 2.99, 11.74], [1.52, 0.71, 11.74], [0.0, 0.17, 13.93], [1.52, 2.42, 14.13], [0.0, 2.36, 16.24], [1.52, 0.09, 16.3], [6.04, 0.09, 18.58], [1.52, 2.35, 18.37], [0.0, 7.58, 7.21], [1.52, 5.32, 7.42], [0.0, 5.31, 9.46], [1.52, 7.59, 9.47], [0.0, 7.53, 11.74], [1.52, 5.26, 11.74], [6.08, 4.72, 13.93], [1.52, 6.96, 14.14], [6.09, 6.91, 16.26], [1.52, 4.62, 16.3], [0.03, 4.63, 18.58], [1.52, 6.91, 18.39], [3.04, 3.04, 7.21], [4.57, 0.77, 7.42], [3.04, 0.76, 9.46], [4.56, 3.04, 9.47], [3.04, 2.99, 11.74], [4.56, 0.71, 11.74], [3.04, 0.17, 13.93], [4.56, 2.42, 14.13], [3.04, 2.36, 16.24], [4.56, 0.1, 16.3], [3.08, 0.09, 18.58], [4.56, 2.38, 18.36], [3.04, 7.58, 7.21], [4.57, 5.32, 7.42], [3.04, 5.31, 9.46], [4.56, 7.59, 9.47], [3.04, 7.53, 11.74], [4.56, 5.26, 11.74], [3.04, 4.72, 13.93], [4.56, 6.97, 14.14], [3.04, 6.91, 16.26], [4.56, 4.63, 16.29], [3.01, 4.63, 18.58], [4.56, 6.89, 18.37], [1.52, 4.5, 31.31], [4.56, 0.29, 31.31], [1.52, 1.29, 29.86], [4.56, 3.5, 29.86], [6.08, 6.94, 29.9], [3.04, 6.94, 29.9], [4.56, 0.14, 28.34], [1.52, 4.65, 28.34], [4.56, 5.8, 26.85], [1.52, 8.08, 26.85], [3.04, 2.4, 26.82], [0.0, 2.39, 26.82], [1.52, 4.64, 25.26], [4.56, 0.15, 25.26], [1.52, 1.29, 23.85], [4.56, 3.51, 23.84], [6.08, 6.94, 23.95], [3.04, 6.94, 23.95], [4.56, 0.18, 22.09], [1.52, 4.64, 22.04], [4.56, 5.92, 21.11], [1.52, 8.05, 21.15], [3.04, 2.38, 20.72], [-0.0, 2.38, 20.72]], "largest_force_eV_per_A": 0.075}, "run_times": ["structure search with the learned potential PET-MAD and D3 (72 atoms): 151 s on 16 vCPUs (Intel Xeon).", "r²SCAN+rVV10 relaxation of a slab in our DFT code, 7 runs (24 to 72 atoms): 58 to 941 s each on 16 vCPUs (Intel Xeon).", "r²SCAN+rVV10 single point of a slab in our DFT code, 7 runs (24 to 72 atoms): 37 to 390 s each on 16 vCPUs (Intel Xeon)."]}